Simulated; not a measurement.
{"formula": "Tl2YNpSe4", "space_group": "P2/m", "property": "relaxed structure and formation energy", "method": {"name": "r²SCAN+rVV10", "program": "dft", "known_error": "On compounds of Pa to Cm in our tests, with or without rVV10, it missed over 50 measured formation enthalpies by 0.07 to 0.08 eV per atom and 147 volumes by 2.2% on average."}, "notes": ["A learned potential took the relaxation's first steps, and DFT finished it. No distortion of lower symmetry was looked for, except any that an order of spins or orbitals brings, so the crystal may be unstable against one.", "The values with spin–orbit coupling rest on a further run, with no atom moved and the spins started along c. All the others leave it out. With Pa to Cm we haven't tested the coupling's effect on the formation energy against measurement, and it can differ much between functionals and between programs.", "The hull is built from a list of measured and predicted phases of these elements, in the same method. Most of those were relaxed by a learned potential and then loosely by DFT, which in a few left the potential's cell as it was.", "In our tests the cohesive energies of 22 transition metals missed by 0.4 eV per atom on average, and a compound carries its elements' errors in proportion.", "In our tests the cohesive energies of Th to Cm missed by up to 1 eV per atom.", "Without spin–orbit coupling, which lowers free atoms of Tl, Pb, Bi and Po, the cohesive energy is too high.", "A label such as Tl1 counts that element's sites, in the structure's order.", "The formation energy is relative to hcp Tl, hcp Y (ferromagnetic in r²SCAN+rVV10, unlike the real metal; the moments lower that metal by about 40 meV per Y atom), α-Np and trigonal Se.", "Our list of phases has no other structure of this formula, so none was compared.", "A partly filled 5f shell has several states in r²SCAN, and a calculation can end in one that is up to 0.1 eV per atom above the lowest, with another gap and another ranking of the magnetic orders.", "The moments on neptunium are the spins alone, without the orbital moment, which opposes the spin and is usually as large or larger. The real moments on neptunium, and their order, may be quite different, or they may vanish.", "Neptunium has no stable isotope, so this crystal is radioactive.", "With spin–orbit coupling a gap in r²SCAN+rVV10 is usually too narrow, so it needn't be nearer the real one than the gap without.", "r²SCAN+rVV10 can choose the wrong magnetic order, or give one to a crystal that really has none."], "values": {"formation_energy_eV_per_atom": -1.485, "energy_above_hull_meV_per_atom": 3, "cohesive_energy_eV_per_atom": 4.58, "band_gap_eV": 1.08, "gap_is_direct": true, "least_direct_gap_eV": 1.08, "density_g_per_cm3": 7.44, "volume_Å3_per_atom": 29.32, "magnetic_order": "antiferromagnetic", "kind_of_order_is_decided_in_this_method": true, "net_moment_μB_per_formula_unit": 0.0, "formation_energy_with_spin_orbit_eV_per_atom": -1.423, "band_gap_with_spin_orbit_eV": 0.9, "dimensions_of_bonding": 3, "is_polar": false, "nearest_neighbours_Å": {"Y–Se": 2.87, "Np–Se": 2.93, "Tl–Se": 3.28}, "neighbours": {"Tl1": "6 Se at 3.28 Å [TlSe₆ octahedron, angles 78 to 102°]", "Tl2": "6 Se (4 at 3.32 and 2 at 3.33 Å) [TlSe₆ octahedron, angles 78 to 102°]", "Y": "6 Se (2 at 2.87 and 4 at 2.88 Å) [YSe₆ octahedron, angles 86 to 94°]", "Np": "6 Se at 2.93 Å [NpSe₆ octahedron, angles 86 to 94°]", "Se1": "2 Y at 2.88 Å, 1 Np at 2.93 Å and 3 Tl (1 at 3.28 and 2 at 3.32 Å)", "Se2": "1 Y at 2.87 Å, 2 Np at 2.93 Å and 3 Tl (2 at 3.28 and 1 at 3.33 Å)"}, "lowest_mixture_of_other_formulas": [{"formula": "TlNpSe2", "space_group": "R-3m", "share_of_atoms": 0.5, "formation_energy_eV_per_atom": -1.367, "structure_is_from": "OQMD"}, {"formula": "TlYSe2", "space_group": "R-3m", "share_of_atoms": 0.5, "formation_energy_eV_per_atom": -1.608, "structure_is_from": "the Materials Project"}], "energy_above_that_mixture_meV_per_atom": 3}, "structure": {"cell": {"a": 7.291, "b": 4.202, "c": 8.03, "beta": 107.56}, "sites": [["Tl", "1a", 0, 0, 0], ["Tl", "1e", 0.5, 0.5, 0], ["Y", "1f", 0, 0.5, 0.5], ["Np", "1g", 0.5, 0, 0.5], ["Se", "2m", 0.2301, 0, 0.707], ["Se", "2n", 0.2575, 0.5, 0.2908]], "relaxed_in": "r²SCAN+rVV10", "before_relaxation": {"source": "a calculated one from the Alexandria database", "space_group": "P2/m", "cell": {"a": 7.308, "b": 4.21, "c": 8.129, "beta": 107.41}, "sites": [["Tl", "1a", 0, 0, 0], ["Tl", "1e", 0.5, 0.5, 0], ["Y", "1f", 0, 0.5, 0.5], ["Np", "1g", 0.5, 0, 0.5], ["Se", "2m", 0.232, 0, 0.705], ["Se", "2n", 0.2639, 0.5, 0.2957]]}}, "notes_on_the_results": {"notes": ["Through its 6 Se, Tl1 shares edges with 6 Tl, 4 Y and 2 Np, and corners with 6 Np. Through its 6 Se, Tl2 shares edges with 6 Tl, 2 Y and 4 Np, and corners with 6 Y. Through its 6 Se, Y shares edges with 6 Tl, 2 Y and 4 Np, and corners with 6 Tl. Through its 6 Se, Np shares edges with 6 Tl, 4 Y and 2 Np, and corners with 6 Tl.", "Its gap is called direct or indirect in the zone of the magnetic cell, which is twice as large as the crystal's primitive cell and folds its bands. r²SCAN puts the filled 5f levels of neptunium too high and the empty ones too low, so the real gap may be much wider than r²SCAN's.", "Spin–orbit coupling changes the gap by at most a third, and on average narrows the direct gaps by under a third of the least one, so the bands are taken not to be inverted by it."]}, "run_times": {"relaxation_and_ground_state": ["The learned potential PET-OMat, first guess at the structure, which DFT may not use (8 atoms): 10 s on 4 vCPUs (Intel Xeon).", "r²SCAN+rVV10 single point, 7 runs (8 atoms, spin-polarised): from 28 s (50 k-points, light settings) to 63 s (36 k-points) on 4 vCPUs, summing to 4.8 min.", "r²SCAN+rVV10 single point, 9 runs (spin-polarised): from 12 s (16 atoms, 30 k-points, light settings) to 45 s (8 atoms, 192 k-points) on 16 vCPUs, summing to 3.5 min.", "r²SCAN+rVV10 relaxation, 4 runs (spin-polarised): from 1.9 min (8 atoms, 80 k-points, 6 steps) to 2.9 min (16 atoms, 84 k-points, 2 steps) on 16 vCPUs (Intel Xeon), summing to 9.4 min.", "r²SCAN+rVV10 single point with band energies, 3 runs (16 atoms, spin-polarised): from 46 s (18 k-points, bands at 10 k-points) to 1.9 min (84 k-points, bands at 15 k-points) on 16 vCPUs, summing to 4.3 min.", "r²SCAN+rVV10+SOC single point with band energies, 2 runs (16 atoms, 18 k-points): 11 min (bands at 10 k-points) and 51 min (with a search for the band edges over many further k-points) on 16 vCPUs (Intel Xeon).", "Together these used 22 vCPU-hours."]}}